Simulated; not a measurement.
{"formula": "Ca3Fe2Ni4", "space_group": "C2/m", "property": "altermagnetism and spin splitting", "method": {"name": "r²SCAN", "program": "dft", "known_error": "Its classing of a given order agreed with a second analysis for all 137 antiferromagnets in our tests, so it is as sure as the calculated order and structure."}, "notes": ["The remaining notes are on the crystal's structure and ground state.", "r²SCAN puts the magnetic metals Cr, Fe and Co too low in energy beside many of their compounds, so one that has been made can seem unstable, most of all where that element is among its competing phases.", "r²SCAN can give a metal moments that are too large, or that the real one lacks, and can choose the wrong order."], "values": {"is_altermagnet": false, "largest_spin_moment_within_a_sphere_μB": 2.93}, "structure": {"cell": {"a": 10.326, "b": 4.015, "c": 8.069, "beta": 103.82}, "sites": [["Ca", "2a", 0, 0, 0], ["Ca", "4i", 0.3715, 0, 0.6247], ["Fe", "4i", 0.3261, 0, 0.2176], ["Ni", "4i", 0.0809, 0, 0.6335], ["Ni", "4i", 0.2572, 0, 0.9169]], "relaxed_in": "r²SCAN", "starting_structure": "a calculated one from the Alexandria database"}, "ground_state": {"method": "r²SCAN", "program": "dft", "energy_above_hull_meV_per_atom": 87, "magnetic_order": "antiferromagnetic"}, "notes_on_the_results": {"notes": ["In the calculated order, spins are parallel out to 4.24 Å, and opposed in all of the Fe–Ni1 pairs at 4.64 Å and in none of the Fe–Ni2 pairs at 4.66 Å. An element's sites are numbered as they come in the structure. The real crystal's pattern can be another.", "It isn't an altermagnet, since a translation takes one spin's atoms to the other's, which makes the two spins' bands the same at every k-point. None of the orders that were searched is one."]}}